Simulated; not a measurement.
{"formula": "Cs2Be2AsP", "space_group": "Cm", "property": "relaxed structure and formation energy", "method": {"name": "r²SCAN+rVV10", "program": "dft"}, "notes": ["A learned potential took the relaxation's first steps, and DFT finished it. No distortion of lower symmetry was looked for, except any that an order of spins or orbitals brings, so the crystal may be unstable against one.", "The hull is built from a list of measured and predicted phases of these elements, in the same method. Most of those were relaxed by a learned potential and then loosely by DFT, which in a few left the potential's cell as it was.", "A label such as Cs1 counts that element's sites, in the structure's order.", "The formation energy is relative to bcc Cs, hcp Be, grey As and black P (measured enthalpies usually start from red P or else from white P, which lies higher).", "Our list of phases has no other structure of this formula, so none was compared.", "The gap in r²SCAN+rVV10 is typically 20 to 30% too narrow, by our tests."], "structure": {"cell": {"a": 13.84, "b": 3.807, "c": 6.566, "beta": 106.97}, "sites": [["Cs", "2a", 0, 0, 0], ["Cs", "2a", 0.1801, 0, 0.6217], ["Be", "2a", 0.3004, 0, 0.2234], ["Be", "2a", 0.869, 0, 0.3783], ["As", "2a", 0.4442, 0, 0.4969], ["P", "2a", 0.7335, 0, 0.1187]], "relaxed_in": "r²SCAN+rVV10", "before_relaxation": {"source": "a calculated one from the Open Quantum Materials Database", "space_group": "Cm", "cell": {"a": 14.005, "b": 3.842, "c": 6.688, "beta": 107.25}, "sites": [["Cs", "2a", 0, 0, 0], ["Cs", "2a", 0.1825, 0, 0.6256], ["Be", "2a", 0.3004, 0, 0.2261], ["Be", "2a", 0.8693, 0, 0.3755], ["As", "2a", 0.4446, 0, 0.4967], ["P", "2a", 0.7343, 0, 0.1208]]}}, "values": {"formation_energy_eV_per_atom": -0.602, "energy_above_hull_meV_per_atom": 1, "cohesive_energy_eV_per_atom": 3.26, "band_gap_eV": 1.87, "gap_is_direct": false, "least_direct_gap_eV": 2.18, "density_g_per_cm3": 3.91, "volume_Å3_per_atom": 27.57, "magnetic_order": "none", "dimensions_of_bonding": 3, "is_polar": true, "nearest_neighbours_Å": {"Be–P": 2.14, "Be–As": 2.2, "Cs–Be": 3.48}, "neighbours": {"Cs1": "5 Be (1 at 3.48 and 4 at 3.95 to 3.98 Å), 3 P (2 at 3.63 and 1 at 3.99 Å), 4 As (2 at 3.69 and 2 at 4.04 Å) and 4 Cs (2 at 3.81, 1 at 4.00 and 1 at 4.12 Å)", "Cs2": "5 Be at 3.49 to 4.13 Å, 3 As (2 at 3.66 and 1 at 3.97 Å), 4 P (2 at 3.66 and 2 at 4.06 Å) and 4 Cs (2 at 3.81, 1 at 4.00 and 1 at 4.12 Å)", "Be1": "2 P at 2.14 Å, 4 Be (2 at 2.23 and 2 at 3.81 Å), 1 As at 2.26 Å and 5 Cs at 3.49 to 3.98 Å", "Be2": "1 P at 2.14 Å, 2 As at 2.20 Å, 4 Be (2 at 2.23 and 2 at 3.81 Å) and 4 Cs (1 at 3.48, 2 at 3.93 and 1 at 3.95 Å)", "As": "3 Be (2 at 2.20 and 1 at 2.26 Å) and 7 Cs at 3.66 to 4.04 Å", "P": "3 Be at 2.14 Å and 7 Cs at 3.63 to 4.06 Å"}, "lowest_mixture_of_other_formulas": [{"formula": "CsBeAs", "space_group": "C2/m", "share_of_atoms": 0.5, "formation_energy_eV_per_atom": -0.59, "structure_is_from": "OQMD"}, {"formula": "CsBeP", "space_group": "C2/m", "share_of_atoms": 0.5, "formation_energy_eV_per_atom": -0.617, "structure_is_from": "OQMD"}], "energy_above_that_mixture_meV_per_atom": 1}, "notes_on_the_results": {"notes": ["Through its 1 As and 2 P, Be1 shares edges with 2 Be, and corners with 2 Be (Be–P–Be 126°). Through its 2 As and 1 P, Be2 shares edges with 2 Be, and corners with 2 Be (Be–As–Be 120°). That count leaves out Cs.", "The relaxed crystal is itself among the listed phases, one from OQMD.", "No moments survive from a start with parallel spins.", "The band gap is indirect, from Γ to a point near k = (0.31, 0.5, 0.16). The least direct gap lies at a point near k = (0.56, 0, −0.21). Here k is in the reciprocal axes of the conventional cell."], "on_the_method": {"known_error": "On compounds with a large volume per atom in our tests, it missed measured formation enthalpies by 0.06 eV per atom and volumes by 1.7% on average. Its competing phases and elements may have used any of our builds. Put on one zero, their energies agreed within 0.13 meV per atom in nine of ten, but about one magnetic run in fifty ended in another state."}}, "run_times": {"relaxation_and_ground_state": ["The learned potential PET-MAD, first guess at the structure, which DFT may not use (6 atoms): 14 s on 4 vCPUs (AMD EPYC).", "r²SCAN+rVV10 single point, 2 runs (6 atoms): 11 s (240 k-points) and 17 s (72 k-points, spin-polarised) on 4 vCPUs (AMD EPYC).", "r²SCAN+rVV10 relaxation (6 atoms, 72 k-points, 5 steps): 18 s on 4 vCPUs (Intel Xeon).", "r²SCAN+rVV10 single point with band energies, 3 runs (6 atoms, 72 k-points): from 12 s (bands at 15 k-points) to 19 s (bands at 133 k-points) on 4 vCPUs (Intel Xeon), summing to 47 s.", "Together these used 7.1 vCPU-minutes."]}}